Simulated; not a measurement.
{"formula": "Sc2CF2", "space_group": "P-3m1", "property": "point defect", "of": {"defect": "interstitial F"}, "method": {"name": "r²SCAN+rVV10 supercell at one k-point, searched from several starting structures in PBEsol, relaxed in VASP, given its energies by single points in our DFT code, corrected for its size, and set against HSE06's band edges", "program": "VASP 6.6.1 for the supercells' structures, with our DFT code for their energies, our DFT code for the band edges and the permittivity, and pydefect 0.10.1 for the correction", "known_error": "This sort of defect wasn't checked systematically, but donors' levels deeper than 0.1 eV were 0.4 eV from measured ones on average, and anion vacancies' 0.6 eV; formation energies were 0.5 eV off for Schottky and Frenkel pairs, nearly all in halides, and a like calculation of neutral oxygen vacancies was 0.8 eV off. All those tests but the oxygen vacancies' had VASP's energies for the supercells, and not our DFT code's. The cells weren't relaxed again in our DFT code, which would usually change the energies only slightly."}, "notes": ["Charges from +3 to −1 were calculated, in a supercell of 90 atoms whose images lie 9.9 Å apart. There, at one mean-value k-point, away from Γ, VASP relaxed 16 defect structures with PBEsol, and then, with r²SCAN+rVV10, the best at each charge that the defect held. A relaxation stops, often at its first step in the second functional, once it is predicted to gain under 4 meV more in the first or 8 meV in the second, and that gain is counted. One that runs out of steps may have up to 50 meV left. The size correction (after Kumagai and Oba) uses a static permittivity of 10 to 31 by axis.", "F₂ is taken as no richer than at 1000 K and 1 bar, and all else is at 0 K.", "Only its likeliest places were calculated, so a lower one may have been missed. Only the nearest neighbours are listed, so longer bonds may be left out.", "The remaining notes are on the crystal's structure and ground state.", "The gap in r²SCAN+rVV10 is typically 20 to 30% too narrow, by our tests."], "caution": "Some of these results are doubtful; see the notes after them.", "values": {"host_band_gap_eV": 1.85, "stable_charges": [3, -1], "further_charges_may_be_stable": true, "transition_levels": [{"charges": "+3/-1", "above_valence_band_eV": 0.54, "below_conduction_band_eV": 1.31}], "formation_energy_with_fermi_level_at_valence_band_top_eV": {"+3": 0.74, "+2": 1.43, "+1": 2.35, "-1": 2.91}, "formation_energy_with_fermi_level_in_mid_gap_eV": 1.98, "growth_for_these_energies": {"favours_the_defect": "most", "chemical_potentials_from_elements_at_0_K_eV": {"F": -5.15}, "in_equilibrium_with": ["elemental C", "solid ScF₃ from the Materials Project"]}, "opposite_growth": {"chemical_potentials_from_elements_at_0_K_eV": {"F": -5.93}, "in_equilibrium_with": ["elemental Sc", "solid Sc₃C₂F (structure by analogy)"], "adds_to_formation_energy_eV": 0.79}}, "structure": {"cell": {"a": 3.302, "c": 6.435}, "sites": [["Sc", "2d", "1/3", "2/3", 0.1954], ["C", "1a", 0, 0, 0], ["F", "2d", "1/3", "2/3", 0.6367]], "relaxed_in": "r²SCAN+rVV10", "starting_structure": "a calculated one from the Open Quantum Materials Database"}, "ground_state": {"method": "r²SCAN+rVV10", "program": "our DFT code", "energy_above_hull_meV_per_atom": 0, "magnetic_order": "none"}, "notes_on_the_results": {"notes": ["Aligned by the mean electrostatic potential, HSE06's valence-band top lies 0.21 eV below r²SCAN+rVV10's, and its conduction-band bottom 0.39 eV above r²SCAN+rVV10's, whose gap is 1.25 eV with the supercell's settings. Unless it is said below, a deep level stays put while those edges move, so its depth changes by that edge's shift.", "The formation energies and levels are from single points in our DFT code with r²SCAN+rVV10, at the same k-point, on the structures that VASP relaxed: the perfect cell's and the defect's at charges of +3, +2, +1, 0 and −1. The elements' energies are our DFT code's too, as the chemical potentials are. The structures, the spins, the orbitals that decide which states count and the trapped hole's binding are VASP's. So are r²SCAN's own gap and band edges above.", "The level (+3/−1) is where those two charges cross, but the charge 0 may be stable between them, since not every starting structure settled in the search for a distortion that traps its hole. Whatever that state's energy, the charges +1 and −1 cross 0.28 eV above the valence-band top and 1.57 eV below the conduction-band bottom, so the acceptor level is at least that deep. The charge of +3 may not be stable at all, since the state at a charge of 0 may lie lower.", "At a charge of −1, it has 3 Sc at 2.16 Å, 6 F at 2.24 to 2.55 Å and 1 C at 2.59 Å. At a charge of +3, it has 4 Sc at 2.12 to 2.32 Å, 1 C at 2.47 Å and 1 F at 2.53 Å, and one C atom has moved 1.9 Å away from it.", "From its element at 0 K, whatever else that would form, it costs 5.15 eV less.", "Not every starting structure settled in the search for a distortion that traps a hole at a charge of −1, so a lower state at a charge of 0 may have been missed.", "These further numbers aren't settled. A state at a charge of 0 isn't counted, since a carrier might trap itself more deeply. If it is counted, then by r²SCAN+rVV10's own states, at +3, +2, +1, 0 and −1, (0/−1) lies 0.00 eV inside the valence band, and (+3/−1) lies 0.54 eV above the valence-band top. A carrier in a wide orbital is counted from its band edge there, and moves with it from r²SCAN to HSE06. The energy of a hole in a wide orbital depends on the cell. At its one k-point, the perfect crystal's highest filled level lies 0.08 eV below the valence-band top. At a charge of 0 the search for a trapped hole found one that is bound by 0.18 eV, but only 14% of it lies on its leading atom. The distortion that traps the hole costs 0.68 eV, so that its light would peak at 0.99 eV."]}, "run_times": {"this_property": ["Our DFT code, r²SCAN single point, 2 runs (5 atoms): 3 s (726 k-points) and 4 s (196 k-points) on 4 vCPUs (AMD EPYC).", "Our DFT code, r²SCAN single point with band energies, 2 runs (5 atoms, 196 k-points): 3 s (bands at 132 k-points) and 4 s (bands at 22 k-points) on 4 vCPUs (AMD EPYC).", "Our DFT code, HSE06 single point with band energies (5 atoms, 288 k-points, bands at 1 k-point): 20 s on 16 vCPUs (Intel Xeon).", "Our DFT code, r²SCAN single point with band energies (5 atoms, 375 k-points, bands at 4 k-points): 6 s on 4 vCPUs (Intel Xeon).", "Our DFT code, r²SCAN DFPT Γ-point phonons, permittivity and Born charges with their ground state (5 atoms, 288 k-points, further k-points of its own for the field's response): 47 s on 4 vCPUs (Intel Xeon).", "pydefect, finite-size charge corrections, 23 runs: 2 to 4 s each on 4 vCPUs, summing to 66 s.", "Our DFT code, r²SCAN+rVV10 single point, 6 runs (1 k-point): from 51 s (91 atoms, charged cell) to 1.9 min (91 atoms, spin-polarised, charged cell) on 4 vCPUs (Intel Xeon), summing to 7.4 min.", "Our DFT code, r²SCAN+rVV10 single point with band energies (5 atoms, 375 k-points, bands at 4 k-points): 8 s on 4 vCPUs (Intel Xeon).", "Its runs, timed or not, include those on the perfect crystal, and any on an element, but not those behind its hull of competing phases."]}}